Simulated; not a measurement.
{"formula": "MgPdPt2O6", "space_group": "Cmmm", "property": "electric field gradients and quadrupole couplings", "method": {"name": "r²SCAN", "program": "dft", "known_error": "In our tests on 74 crystals, 83 quadrupole couplings of various elements lay typically 10% from the measured ones, and within 25% four times in five, though small ones can be far off."}, "notes": ["The gradients are for atoms at rest. Vzz is the tensor's principal value of largest size. A coupling is the size of eQVzz/h, for the isotope's tabulated quadrupole moment Q (Stone, IAEA, INDC(NDS)-0833, 2021). A site's number counts its element's sites in the structure's order.", "Spin–orbit coupling is left out, which can move the gradients at and beside Pt. In our tests it moved some heavy elements' by next to nothing, and Bi's in Bi₂Se₃ by over half."], "caution": "Some of these results are doubtful; see the notes after them.", "values": {"sites": {"Mg": {"Vzz_1e21_V_per_m2": 1.96, "asymmetry": 0.41, "Vzz_axis": "along a", "isotope": "25Mg", "quadrupole_coupling_size_MHz": 9.42, "highest_NQR_line_MHz": 2.74}, "Pd": {"Vzz_1e21_V_per_m2": null}, "Pt": {"Vzz_1e21_V_per_m2": null}, "O1": {"Vzz_1e21_V_per_m2": -14.0, "asymmetry": 0.62, "isotope": "17O", "quadrupole_coupling_size_MHz": 8.65, "highest_NQR_line_MHz": 2.44}, "O2": {"Vzz_1e21_V_per_m2": -11.4, "asymmetry": 0.3, "isotope": "17O", "quadrupole_coupling_size_MHz": 7.08, "highest_NQR_line_MHz": 2.09}}}, "structure": {"cell": {"a": 7.079, "b": 9.92, "c": 3.17}, "sites": [["Mg", "2a", 0, 0, 0], ["Pd", "2b", 0.5, 0, 0], ["Pt", "4f", 0.25, 0.25, 0.5], ["O", "4j", 0, 0.1482, 0.5], ["O", "8p", 0.2125, 0.3723, 0]], "relaxed_in": "r²SCAN", "starting_structure": "a calculated one from the Open Quantum Materials Database"}, "ground_state": {"method": "r²SCAN", "program": "dft", "energy_above_hull_meV_per_atom": 0, "magnetic_order": "none"}, "notes_on_the_results": {"notes": ["In 10²¹ V/m², Vzz comes out as −6.29 (asymmetry 0.55) at Pd and +10.0 (asymmetry 0.68) at Pt. That isn't given as a value, since it's what is left of large parts that cancel, on which our codes have disagreed.", "The remaining notes are on the crystal's structure and ground state.", "In our tests on compounds of Rh, Ir, Pd, Pt or Au with oxygen or a halogen, so narrow a gap in r²SCAN was typically 45 to 65% narrower than HSE06's, which may itself be too wide."]}, "run_times": {"this_property": ["r²SCAN single point with electric field gradients (10 atoms, 360 k-points): 11 s on 4 vCPUs (AMD EPYC)."]}}